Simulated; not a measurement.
{"material": "amorphous Zn₄₈Sn₃₅Ga₁₇ oxide", "nominal_atomic_percent": {"Ga": 6.98, "O": 58.93, "Sn": 14.37, "Zn": 19.71}, "how_its_cells_were_made": "The learned potential PET-MAD-S 1.6 cooled 6 melts of about 100 atoms (starting temperature 3300 to 3700 K) at 73 to 82 K/ps, with its pressure corrected to DFT's, to 45% of their starting temperature, and then to 300 K in a few ps. VASP, in r²SCAN+rVV10 without spin, then relaxed each glass's atoms and volume at 0 K. Springs kept the hot anions from pairing. So fast a quench leaves more disorder than a real glass has, and the composition may really crystallise or unmix.", "cell": "Number 4 of 6. One cell's values scatter about the glass's.", "atoms_in_the_cell": {"Ga": 8, "O": 59, "Sn": 14, "Zn": 19}, "structure": {"method": "A learned potential's quench, last relaxed in r²SCAN+rVV10 by our DFT code.", "cubic_cell_side_angstrom": 10.74, "positions_angstrom": {"Ga": [[8.94, 7.08, 4.05], [6.8, 4.69, 3.15], [2.02, 9.09, 8.0], [9.63, 4.19, 4.91], [6.88, 1.64, 2.49], [1.16, 9.72, 2.92], [6.54, 4.69, 0.12], [2.29, 0.69, 5.01]], "O": [[4.62, 8.54, 0.58], [4.57, 2.05, 8.43], [3.54, 10.21, 7.8], [1.98, 3.12, 8.9], [10.26, 10.27, 10.31], [2.81, 0.71, 10.35], [8.77, 1.48, 9.42], [10.18, 5.93, 4.75], [2.15, 5.64, 9.66], [6.76, 8.13, 9.0], [1.97, 8.5, 9.7], [6.12, 9.14, 6.28], [2.65, 10.55, 2.1], [1.39, 4.88, 6.38], [0.59, 2.27, 0.76], [10.15, 10.64, 2.2], [7.63, 5.06, 1.5], [0.9, 8.59, 1.35], [5.05, 5.59, 2.88], [0.37, 5.22, 1.28], [5.75, 2.02, 5.62], [9.51, 6.18, 7.63], [1.57, 8.06, 3.78], [9.39, 3.42, 6.59], [7.8, 9.37, 1.37], [2.94, 6.66, 1.5], [7.16, 3.1, 7.75], [1.02, 0.05, 8.08], [2.74, 2.06, 3.7], [9.14, 0.75, 6.29], [9.22, 7.35, 10.5], [7.3, 6.26, 4.02], [8.19, 8.62, 4.67], [7.95, 3.63, 4.39], [2.97, 3.48, 0.74], [7.86, 0.84, 3.94], [5.93, 3.0, 10.5], [4.22, 7.13, 5.47], [0.73, 10.67, 4.46], [9.25, 9.14, 7.67], [5.65, 8.58, 3.47], [6.65, 6.23, 6.68], [8.1, 2.08, 1.26], [2.25, 1.91, 6.38], [7.37, 5.33, 9.31], [4.46, 4.73, 8.11], [5.53, 0.39, 2.17], [3.87, 3.92, 5.33], [9.91, 4.2, 9.86], [6.88, 0.33, 7.68], [5.78, 10.62, 9.94], [1.48, 8.0, 6.71], [4.26, 7.71, 8.5], [2.15, 5.08, 3.52], [5.07, 5.85, 10.48], [9.79, 7.27, 2.46], [3.49, 10.1, 4.98], [5.84, 3.12, 2.77], [0.06, 2.9, 4.28]], "Sn": [[6.15, 7.5, 5.19], [7.69, 2.15, 5.9], [6.57, 1.65, 9.14], [5.46, 9.58, 8.1], [8.81, 4.43, 8.2], [9.68, 1.21, 0.63], [9.77, 0.17, 8.24], [2.68, 1.3, 8.36], [1.12, 4.04, 10.54], [1.12, 6.63, 2.49], [9.66, 8.78, 1.02], [3.34, 7.17, 10.3], [1.87, 3.54, 4.98], [5.74, 6.3, 8.42]], "Zn": [[4.98, 3.3, 6.89], [2.34, 1.74, 1.63], [9.31, 5.6, 0.6], [8.73, 7.6, 8.67], [4.64, 2.53, 4.13], [6.53, 8.86, 0.07], [2.51, 4.9, 7.88], [4.35, 10.63, 0.6], [4.82, 7.4, 2.17], [9.88, 0.96, 4.11], [1.6, 10.02, 0.09], [3.82, 5.63, 4.5], [3.58, 4.76, 1.95], [8.02, 9.75, 6.27], [7.31, 9.71, 3.22], [0.3, 6.51, 6.53], [4.1, 3.56, 9.8], [4.42, 10.17, 3.37], [2.75, 8.32, 5.29]]}}, "density": {"method": "The volume that VASP's r²SCAN+rVV10 gave after the learned potential's quench.", "known_error": "It was 4% from the measured density (root mean square) in 45 oxide glasses and dense films.", "g_per_cm3": 5.91}, "thermal_conductivity": {"method": "Calculated by the harmonic theory of Allen and Feldman, in r²SCAN+rVV10 without spin, by our plane-wave PAW DFT code. That relaxed the cell's atoms again at its volume, to 0.003 eV/Å, and found its force constants by perturbation theory, at 500 eV and Γ. They were interpolated to 4×4×4 wavevectors, with the long-ranged forces of the Born charges. A mode's diffusivity sums its couplings to the others by the heat flux, and we gave that sum's delta function a Gaussian's standard deviation of 1 meV, which is four spacings of the lower half of the modes. The modes have Bose–Einstein statistics, and the structure is frozen at every temperature. Anharmonicity, the long free paths of sound waves, any electrons' heat and a film's interfaces are left out.", "known_error": "It usually reads low, and it failed its check on films. For about 55 bulk oxide glasses at room temperature, it gave a median 0.8 of the measured value, and 0.65 to 1.1 for eight in ten. About a quarter of those were measured as diffusivities, which we multiplied by our own heat capacities. For 19 oxide and nitride films the median was 0.8 too, but that range was 0.5 to 1.6, and it predicted the changes between one laboratory's films no better than assuming none. In–Zn and In–Ga–Zn oxides read 0.45 to 0.75, and no oxide of Hf or Zr could be checked. Other temperatures are nearly unchecked, and the cold values can be much lower still, as Si₃N₄'s was at 100 K.", "at_300_k_w_per_m_k": 0.763, "along_x_y_and_z_at_300_k_w_per_m_k": [0.752, 0.78, 0.758], "by_temperature_w_per_m_k": {"100 K": 0.441, "150 K": 0.574, "200 K": 0.662, "250 K": 0.722, "300 K": 0.763, "400 K": 0.814, "500 K": 0.841, "600 K": 0.858}}, "dielectric_response": {"method": "Perturbation theory in r²SCAN+rVV10 by our DFT code, on a shifted 2×2×2 mesh, with the ions' part from the harmonic modes at Γ. One soft mode can dominate that part in a cell.", "known_error": "These weren't themselves checked against measurements. In 356 oxide cells both constants were a median 2% above those of a method in VASP, whose static constant erred by about 25% against measured oxides. That one was 1.6 to 1.8 times too high for five of nine films with much La or Zr, and only 0.4 to 0.6 of the four highest measured constants, those of Nb₂O₅, SrTa₂O₆, LaLuO₃ and a bismuth borate.", "electronic_dielectric_constant": 4.06, "static_dielectric_constant": 13.8, "mean_born_charges_e": {"Ga": 2.9, "O": -2.03, "Sn": 4.02, "Zn": 2.14}}, "run_times": ["r²SCAN+rVV10 relaxation, perturbation theory with a field and Allen–Feldman sums in our DFT code (100 atoms): 730 s on 16 vCPUs (AMD EPYC)."]}